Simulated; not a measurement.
{"formula": "V5Ru4Ir", "space_group": "P4/mmm", "property": "Mössbauer parameters", "of": {"nucleus": "99Ru"}, "method": {"name": "r²SCAN", "program": "dft", "known_error": "In our tests its isomer shifts missed 11 measured ones by 0.06 mm/s on average, of a range of 1.9."}, "notes": ["The parameters are for atoms at rest. Velocities are for the γ ray of 89.4 keV. The coupling is eQVzz, for the excited level's tabulated quadrupole moment Q of +231 mb (Stone, IAEA, INDC(NDS)-0833, 2021). A site's number counts its element's sites in the structure's order.", "The hyperfine field rests on the calculated magnetic order, leaves out its orbital and dipolar parts, which can be as large, and isn't given as a value. In our tests on two oxides, with parallel spins, it was 0.9 and 2.9 times the measured one.", "The isomer shift is against Ru metal, from the density at the nucleus by a straight line that is fitted to the measured shifts of 11 sites. Four of those are complex ions, which we calculated in salts of our own choice. We haven't compared this nucleus's calculated couplings with measured ones.", "Spin–orbit coupling is left out, which can move the gradients at and beside Ir. In our tests it moved some heavy elements' by next to nothing, and Bi's in Bi₂Se₃ by over half.", "The gradients are those of the magnetic state, whose order, uneven filling of the orbitals or slight distortion can give a site a gradient or an asymmetry that the structure's symmetry forbids.", "The remaining notes are on the crystal's structure and ground state.", "r²SCAN can give a metal moments that are too large, or that the real one lacks, and can choose the wrong order."], "caution": "The crystal's structure or ground state is in some doubt; see the notes after the results.", "structure": {"cell": {"a": 2.898, "c": 16.156}, "sites": [["V", "1a", 0, 0, 0], ["V", "2g", 0, 0, 0.195], ["V", "2g", 0, 0, 0.3931], ["Ru", "2h", 0.5, 0.5, 0.0978], ["Ru", "2h", 0.5, 0.5, 0.2864], ["Ir", "1d", 0.5, 0.5, 0.5]], "relaxed_in": "r²SCAN", "starting_structure": "a calculated one from the Alexandria database"}, "values": {"sites": {"Ru1": {"isomer_shift_mm_per_s": 0.11, "quadrupole_coupling_mm_per_s": 0.43, "Vzz_1e21_V_per_m2": 5.57, "asymmetry": 0, "Vzz_axis": "along c", "contact_hyperfine_field_T": null}, "Ru2": {"isomer_shift_mm_per_s": 0.1, "quadrupole_coupling_mm_per_s": 0.22, "Vzz_1e21_V_per_m2": 2.82, "asymmetry": 0, "Vzz_axis": "along c", "contact_hyperfine_field_T": null}}, "mean_isomer_shift_mm_per_s": 0.11}, "ground_state": {"method": "r²SCAN", "program": "dft", "energy_above_hull_meV_per_atom": 82, "magnetic_order": "ferrimagnetic", "kind_of_order_is_decided_in_this_method": false}, "notes_on_the_results": {"notes": ["At Ru1 the calculation gives a contact hyperfine field of −3.5 T, counted as positive along the crystal's net spin moment.", "At Ru2 the calculation gives a contact hyperfine field of −6.9 T, counted as positive along the crystal's net spin moment.", "By Löwdin's projections, Ru1's d orbitals hold 7.36 electrons, and dxy + dx²−y² − (dxz + dyz)/2 − dz² is +0.03, with z along the axis of Vzz; Ru2's d orbitals hold 7.36 electrons, and dxy + dx²−y² − (dxz + dyz)/2 − dz² is −0.04, with z along the axis of Vzz. These counts move charge from anions to cations, so they compare only between sites with like neighbours, and to about 0.03 electron. A positive imbalance makes Vzz more positive, but uneven p orbitals, which aren't counted, often outweigh it.", "The remaining notes are on the crystal's structure and ground state.", "The magnetic order is undecided, since the lowest states are too close to rank with confidence."]}, "run_times": {"this_property": ["r²SCAN single point with electric field gradients, 2 runs (10 atoms, spin-polarised): 45 s (2,904 k-points) and 87 s (1,452 k-points) on 16 vCPUs.", "r²SCAN single point (10 atoms, 676 k-points, spin-polarised): 37 s on 16 vCPUs (Intel Xeon).", "Together these used 45 vCPU-minutes."]}}